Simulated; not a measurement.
{"material": "monolayer BiOI on Cu(110)", "family": "contacts to monolayer semiconductors", "design": {"channel": "BiOI", "contact": "Cu", "face": "(110)"}, "system": "monolayer BiOI on Cu(110)", "channel": "BiOI", "contact": "Cu", "contact_structure": "fcc", "contact_face": "(110)", "method": "One unstrained sheet on a slab of the contact, relaxed in r²SCAN+rVV10 by our DFT code, with 0.1 eV of Gaussian smearing, from a structure that the learned potential PET-MAD had chosen and relaxed. The Fermi level and the electrostatic potential are from r²SCAN+rVV10 single points in our DFT code. The work of separation is from r²SCAN+rVV10 single points on the whole and its two parts, in our DFT code. The free sheet's HSE06 band edges, from our DFT code, with spin–orbit shifts from HSE06 runs with and without the coupling in our DFT code, are placed by the electrostatic potential at the sheet's innermost atoms. The values are the cells' weighted mean. The sheet can shift the work function even of this contact's underside, so that is taken from a single point on each bare slab, with the contact's atoms left in place, in r²SCAN+rVV10 in our DFT code. The change in the vacuum level is counted from that bare underside too, so it includes any change that the sheet makes by moving the contact's top atoms. The check against measurements used spin–orbit shifts from r²SCAN+rVV10 in VASP, and wasn't repeated with the shifts that are used here.", "check_against_measurements": {"summary": "Against published spectra of 18 monolayers on clean conductors (such as those of Bruix et al.), hole barriers were 0.20 eV off (root mean square, and 0.64 at worst), and the change from one channel to another 0.13 eV off, while three monolayer transistors' electron barriers (Xing et al. and Liu et al.) were 0.16 to 0.63 eV under the calculated ones. The change from one contact to another is much less sure: in those spectra it was 0.23 eV off, no better than predicting no change (0.20), and in devices, mostly of thicker flakes that were calculated as one sheet, it was 0.34 eV off against 0.42, a gain that rests on one laboratory's series, with only 5 of 14 large calculated changes measured at half their size or more. One more measured contact gave no result, as its relaxation didn't settle. A later comparison, with one spectrum each of MoSSe, WSSe, PtTe₂, phosphorene, arsenene and PbI₂ (such as that of Sakano et al.), was worse: their hole barriers were 0.38 eV off (0.73 for phosphorene), and a change of channel 0.41 eV, against 0.73 for predicting none. Beyond those, only the dichalcogenides of Mo and W, PtSe₂, InSe and GaSe were compared. The other properties, the metallic compounds and most of the other contacts weren't.", "properties": {"electron barrier": {"bar": "missed, with an error of 0.23 eV in a change of contact in spectra, against 0.20 for predicting no change, though it met the bar in devices and, over all the spectra, for a change of channel", "least_change_taken_as_resolved": "0.45 eV"}, "hole barrier": {"bar": "missed, with an error of 0.23 eV in a change of contact in spectra, against 0.20 for predicting no change, though it met the bar in devices and, over all the spectra, for a change of channel", "least_change_taken_as_resolved": "0.45 eV"}}, "failed": {"a barrier's change between two contacts, against spectra": "an error in a change of 0.23 eV, against a bar of 0.40 and 0.20 for predicting no change, though it beat that against devices"}}, "limits": "This is an ideal, clean and static contact to an undoped sheet, unlike a metal that is evaporated straight onto one. The free sheet's edges are moved rigidly, which leaves out the contact's screening of the gap and the mixing of their states. Barriers read from transistors can be far lower. Only pure Fe, Co and Ni have spin, and no charge density wave is looked for, though a contact's free top layer can relax into one. A thin slab's work function and the change in its vacuum level swing with its thickness, and the sheet can settle differently on each slab. Here the two slabs' changes are 0.11 eV apart (2.4% of the work function).", "caution": "Some of these results are doubtful; see the notes after them.", "definitions": "The electron barrier is the sheet's conduction edge less the Fermi level, and the hole barrier the Fermi level less its valence edge. The spacing is between the two facing planes of atoms. The work of separation parts the two without letting either relax.", "free_sheet": {"structure": "matlockite type", "lattice_A": [3.984, 3.984], "ionisation_energy_eV": 6.767, "electron_affinity_eV": 4.824}, "values": {"electron_barrier_eV": -0.722, "hole_barrier_eV": 2.665, "work_function_of_slab_underside_eV": 4.479, "vacuum_level_change_on_adding_sheet_eV": -0.338, "rigid_work_of_separation_J_per_m2": 0.637, "spacing_between_outer_planes_A": 2.483}, "cells": [{"contact_thickness": "7 planes", "contact_strains": [0.0246, -0.0125], "area_A2": 127.01, "weight": 0.5, "values": {"electron_barrier_eV": -0.692, "hole_barrier_eV": 2.636, "work_function_of_slab_underside_eV": 4.447, "vacuum_level_change_on_adding_sheet_eV": -0.285, "rigid_work_of_separation_J_per_m2": 0.627, "spacing_between_outer_planes_A": 2.494}, "largest_force_eV_per_A": 0.023, "structure_from_learned_potential": {"cell_A": [[3.984, 7.969, 0.0], [-11.953, 7.969, 0.0], [0.0, 0.0, 30.178]], "symbols": ["Bi", "I", "Bi", "O", "O", "I", "Bi", "I", "Bi", "O", "O", "I", "Bi", "I", "Bi", "O", "O", "I", "Bi", "I", "Bi", "O", "O", "I", "Bi", "I", "Bi", "O", "O", "I", "Bi", "I", "Bi", "O", "O", "I", "Bi", "I", "Bi", "O", "O", "I", "Bi", "I", "Bi", "O", "O", "I", "Cu", "Cu", "Cu", "Cu", "Cu", "Cu", "Cu", "Cu", "Cu", "Cu", "Cu", "Cu", "Cu", "Cu", "Cu", "Cu", "Cu", "Cu", "Cu", "Cu", "Cu", "Cu", "Cu", "Cu", "Cu", "Cu", "Cu", "Cu", "Cu", "Cu", "Cu", "Cu", "Cu", "Cu", "Cu", "Cu", "Cu", "Cu", "Cu", "Cu", "Cu", "Cu", "Cu", "Cu", "Cu", "Cu", "Cu", "Cu", "Cu", "Cu", "Cu", "Cu", "Cu", "Cu", "Cu", "Cu", "Cu", "Cu", "Cu", "Cu", "Cu", "Cu", "Cu", "Cu", "Cu", "Cu", "Cu", "Cu", "Cu", "Cu", "Cu", "Cu", "Cu", "Cu", "Cu", "Cu", "Cu", "Cu", "Cu", "Cu", "Cu", "Cu", "Cu", "Cu", "Cu", "Cu", "Cu", "Cu", "Cu", "Cu", "Cu", "Cu", "Cu", "Cu", "Cu", "Cu", "Cu", "Cu"], "positions_A": [[-14.284, 18.615, 21.315], [-12.285, 20.599, 23.176], [-12.29, 20.605, 18.894], [-14.28, 20.607, 20.065], [-12.278, 18.611, 20.061], [-14.23, 18.601, 16.938], [-14.28, 22.6, 21.316], [-12.284, 24.585, 23.175], [-12.284, 24.584, 18.885], [-14.282, 24.582, 20.054], [-12.294, 22.594, 20.062], [-14.377, 22.565, 16.821], [-10.292, 14.63, 21.314], [-8.302, 16.615, 23.176], [-8.308, 16.623, 18.888], [-10.291, 16.623, 20.059], [-8.306, 14.635, 20.06], [-10.345, 14.636, 16.943], [-10.298, 18.613, 21.317], [-8.3, 20.601, 23.176], [-8.301, 20.603, 18.89], [-10.293, 20.602, 20.062], [-8.295, 18.609, 20.06], [-10.221, 18.636, 16.857], [-10.291, 22.599, 21.318], [-8.301, 24.584, 23.174], [-8.306, 24.59, 18.881], [-10.295, 24.584, 20.061], [-8.308, 22.596, 20.061], [-10.354, 22.584, 16.894], [-6.312, 10.644, 21.312], [-4.317, 12.63, 23.174], [-4.324, 12.636, 18.883], [-6.31, 12.635, 20.069], [-4.312, 10.635, 20.06], [-6.239, 10.638, 16.921], [-6.311, 14.631, 21.314], [-4.316, 16.616, 23.178], [-4.318, 16.617, 18.885], [-6.308, 16.62, 20.052], [-4.322, 14.633, 20.058], [-6.398, 14.617, 16.883], [-6.308, 18.613, 21.315], [-4.316, 20.601, 23.173], [-4.317, 20.603, 18.879], [-6.309, 20.599, 20.067], [-4.314, 18.6, 20.056], [-6.206, 18.626, 16.829], [0.01, -0.007, 14.39], [-9.969, 11.94, 14.398], [-1.15, 2.264, 14.406], [0.858, 6.264, 14.409], [-2.278, 4.547, 14.418], [-0.284, 8.538, 14.361], [-3.404, 6.841, 14.406], [-6.54, 5.145, 14.406], [-1.432, 10.816, 14.408], [-4.555, 9.119, 14.375], [-7.672, 7.415, 14.418], [-5.694, 11.381, 14.404], [-8.839, 9.678, 14.415], [-6.824, 13.668, 14.4], [-9.799, 7.692, 13.207], [-7.828, 11.678, 13.216], [-10.975, 9.953, 13.198], [-8.962, 13.932, 13.216], [-0.146, 4.272, 13.222], [1.86, 8.251, 13.21], [-1.272, 6.534, 13.203], [-4.408, 4.841, 13.225], [-3.287, 2.568, 13.199], [-2.422, 8.826, 13.208], [-5.534, 7.124, 13.197], [-3.561, 11.12, 13.209], [-6.707, 9.392, 13.213], [-4.693, 13.373, 13.216], [-7.684, 7.4, 11.95], [-5.692, 11.384, 11.95], [-8.823, 9.676, 11.95], [-6.83, 13.661, 11.95], [-9.961, 11.953, 11.95], [-11.953, 7.969, 11.95], [0.854, 6.261, 11.95], [-2.277, 4.554, 11.95], [-1.138, 2.277, 11.95], [-0.285, 8.538, 11.95], [-3.415, 6.83, 11.95], [-1.423, 10.815, 11.95], [-4.554, 9.107, 11.95], [-6.546, 5.123, 11.95], [-5.55, 7.115, 10.676], [-3.558, 11.1, 10.676], [-6.688, 9.392, 10.676], [-4.696, 13.376, 10.676], [-7.827, 11.669, 10.676], [-9.819, 7.684, 10.676], [-8.965, 13.946, 10.676], [-0.142, 4.269, 10.676], [-10.957, 9.961, 10.676], [1.85, 8.254, 10.676], [-1.281, 6.546, 10.676], [-3.273, 2.561, 10.676], [-2.419, 8.823, 10.676], [-4.411, 4.838, 10.676], [-3.415, 6.83, 9.447], [-1.423, 10.815, 9.447], [-4.554, 9.107, 9.447], [-6.546, 5.123, 9.447], [-5.692, 11.384, 9.447], [-7.684, 7.4, 9.447], [-6.83, 13.661, 9.447], [1.992, 3.984, 9.447], [-8.823, 9.676, 9.447], [-11.953, 7.969, 9.447], [0.854, 6.261, 9.447], [-1.138, 2.277, 9.447], [-0.285, 8.538, 9.447], [-2.277, 4.554, 9.447], [-1.281, 6.546, 8.129], [-3.273, 2.561, 8.129], [-2.419, 8.823, 8.129], [-4.411, 4.838, 8.129], [-3.558, 11.1, 8.129], [-5.55, 7.115, 8.129], [-4.696, 13.376, 8.129], [-7.827, 11.669, 8.129], [-6.688, 9.392, 8.129], [-9.819, 7.684, 8.129], [-8.965, 13.946, 8.129], [-10.957, 9.961, 8.129], [1.85, 8.254, 8.129], [-0.142, 4.269, 8.129], [0.854, 6.261, 7.0], [-1.138, 2.277, 7.0], [-0.285, 8.538, 7.0], [-2.277, 4.554, 7.0], [-1.423, 10.815, 7.0], [-3.415, 6.83, 7.0], [-6.546, 5.123, 7.0], [-5.692, 11.384, 7.0], [-4.554, 9.107, 7.0], [-7.684, 7.4, 7.0], [-6.83, 13.661, 7.0], [-8.823, 9.676, 7.0], [-11.953, 7.969, 7.0], [-9.961, 11.953, 7.0]]}, "structure_after_dft": {"cell_A": [[3.984, 7.969, 0.0], [-11.953, 7.969, 0.0], [0.0, 0.0, 30.178]], "symbols": ["Bi", "I", "Bi", "O", "O", "I", "Bi", "I", "Bi", "O", "O", "I", "Bi", "I", "Bi", "O", "O", "I", "Bi", "I", "Bi", "O", "O", "I", "Bi", "I", "Bi", "O", "O", "I", "Bi", "I", "Bi", "O", "O", "I", "Bi", "I", "Bi", "O", "O", "I", "Bi", "I", "Bi", "O", "O", "I", "Cu", "Cu", "Cu", "Cu", "Cu", "Cu", "Cu", "Cu", "Cu", "Cu", "Cu", "Cu", "Cu", "Cu", "Cu", "Cu", "Cu", "Cu", "Cu", "Cu", "Cu", "Cu", "Cu", "Cu", "Cu", "Cu", "Cu", "Cu", "Cu", "Cu", "Cu", "Cu", "Cu", "Cu", "Cu", "Cu", "Cu", "Cu", "Cu", "Cu", "Cu", "Cu", "Cu", "Cu", "Cu", "Cu", "Cu", "Cu", "Cu", "Cu", "Cu", "Cu", "Cu", "Cu", "Cu", "Cu", "Cu", "Cu", "Cu", "Cu", "Cu", "Cu", "Cu", "Cu", "Cu", "Cu", "Cu", "Cu", "Cu", "Cu", "Cu", "Cu", "Cu", "Cu", "Cu", "Cu", "Cu", "Cu", "Cu", "Cu", "Cu", "Cu", "Cu", "Cu", "Cu", "Cu", "Cu", "Cu", "Cu", "Cu", "Cu", "Cu", "Cu", "Cu", "Cu", "Cu", "Cu", "Cu"], "positions_A": [[-14.288, 18.612, 21.283], [-12.29, 20.6, 23.115], [-12.291, 20.605, 18.859], [-14.282, 20.607, 20.046], [-12.283, 18.615, 20.048], [-14.225, 18.603, 16.944], [-14.283, 22.594, 21.286], [-12.29, 24.584, 23.114], [-12.282, 24.58, 18.852], [-14.283, 24.58, 20.039], [-12.295, 22.591, 20.049], [-14.37, 22.578, 16.846], [-10.291, 14.624, 21.28], [-8.305, 16.617, 23.115], [-8.31, 16.626, 18.851], [-10.292, 16.623, 20.046], [-8.31, 14.633, 20.04], [-10.353, 14.627, 16.946], [-10.299, 18.611, 21.287], [-8.304, 20.601, 23.114], [-8.298, 20.599, 18.854], [-10.294, 20.6, 20.043], [-8.296, 18.61, 20.047], [-10.225, 18.618, 16.883], [-10.29, 22.592, 21.286], [-8.305, 24.585, 23.112], [-8.305, 24.59, 18.85], [-10.297, 24.583, 20.048], [-8.308, 22.592, 20.045], [-10.355, 22.598, 16.915], [-6.312, 10.64, 21.278], [-4.323, 12.631, 23.112], [-4.325, 12.638, 18.845], [-6.312, 12.634, 20.05], [-4.314, 10.637, 20.042], [-6.239, 10.647, 16.934], [-6.315, 14.626, 21.279], [-4.321, 16.615, 23.116], [-4.317, 16.615, 18.851], [-6.31, 16.62, 20.035], [-4.327, 14.632, 20.044], [-6.391, 14.613, 16.911], [-6.307, 18.609, 21.283], [-4.32, 20.6, 23.111], [-4.316, 20.6, 18.841], [-6.308, 20.596, 20.048], [-4.313, 18.6, 20.041], [-6.216, 18.618, 16.858], [-0.001, 0.002, 14.384], [-9.96, 11.947, 14.423], [-1.145, 2.269, 14.422], [0.853, 6.262, 14.422], [-2.279, 4.547, 14.414], [-0.286, 8.538, 14.372], [-3.41, 6.831, 14.423], [-6.545, 5.135, 14.423], [-1.425, 10.818, 14.422], [-4.552, 9.105, 14.376], [-7.678, 7.409, 14.418], [-5.688, 11.382, 14.421], [-8.83, 9.672, 14.409], [-6.834, 13.666, 14.422], [-9.804, 7.691, 13.226], [-7.826, 11.681, 13.236], [-10.973, 9.956, 13.221], [-8.964, 13.929, 13.231], [-0.141, 4.274, 13.243], [1.854, 8.256, 13.224], [-1.272, 6.536, 13.224], [-4.413, 4.836, 13.243], [-3.286, 2.564, 13.221], [-2.421, 8.822, 13.224], [-5.535, 7.119, 13.22], [-3.561, 11.116, 13.23], [-6.701, 9.388, 13.227], [-4.696, 13.368, 13.239], [-7.684, 7.4, 11.959], [-5.692, 11.384, 11.959], [-8.823, 9.676, 11.959], [-6.83, 13.661, 11.959], [-9.961, 11.953, 11.959], [-11.953, 7.969, 11.959], [0.854, 6.261, 11.959], [-2.277, 4.554, 11.959], [-1.138, 2.277, 11.959], [-0.285, 8.538, 11.959], [-3.415, 6.83, 11.959], [-1.423, 10.815, 11.959], [-4.554, 9.107, 11.959], [-6.546, 5.123, 11.959], [-5.55, 7.115, 10.69], [-3.558, 11.1, 10.69], [-6.688, 9.392, 10.69], [-4.696, 13.376, 10.69], [-7.827, 11.669, 10.69], [-9.819, 7.684, 10.69], [-8.965, 13.946, 10.69], [-0.142, 4.269, 10.69], [-10.957, 9.961, 10.69], [1.85, 8.254, 10.69], [-1.281, 6.546, 10.69], [-3.273, 2.561, 10.69], [-2.419, 8.823, 10.69], [-4.411, 4.838, 10.69], [-3.415, 6.83, 9.457], [-1.423, 10.815, 9.457], [-4.554, 9.107, 9.457], [-6.546, 5.123, 9.457], [-5.692, 11.384, 9.457], [-7.684, 7.4, 9.457], [-6.83, 13.661, 9.457], [1.992, 3.984, 9.457], [-8.823, 9.676, 9.457], [-11.953, 7.969, 9.457], [0.854, 6.261, 9.457], [-1.138, 2.277, 9.457], [-0.285, 8.538, 9.457], [-2.277, 4.554, 9.457], [-1.281, 6.546, 8.141], [-3.273, 2.561, 8.141], [-2.419, 8.823, 8.141], [-4.411, 4.838, 8.141], [-3.558, 11.1, 8.141], [-5.55, 7.115, 8.141], [-4.696, 13.376, 8.141], [-7.827, 11.669, 8.141], [-6.688, 9.392, 8.141], [-9.819, 7.684, 8.141], [-8.965, 13.946, 8.141], [-10.957, 9.961, 8.141], [1.85, 8.254, 8.141], [-0.142, 4.269, 8.141], [0.854, 6.261, 7.01], [-1.138, 2.277, 7.01], [-0.285, 8.538, 7.01], [-2.277, 4.554, 7.01], [-1.423, 10.815, 7.01], [-3.415, 6.83, 7.01], [-6.546, 5.123, 7.01], [-5.692, 11.384, 7.01], [-4.554, 9.107, 7.01], [-7.684, 7.4, 7.01], [-6.83, 13.661, 7.01], [-8.823, 9.676, 7.01], [-11.953, 7.969, 7.01], [-9.961, 11.953, 7.01]]}}, {"contact_thickness": "8 planes", "contact_strains": [0.0246, -0.0125], "area_A2": 127.01, "weight": 0.5, "values": {"electron_barrier_eV": -0.751, "hole_barrier_eV": 2.694, "work_function_of_slab_underside_eV": 4.511, "vacuum_level_change_on_adding_sheet_eV": -0.391, "rigid_work_of_separation_J_per_m2": 0.647, "spacing_between_outer_planes_A": 2.472}, "largest_force_eV_per_A": 0.02, "structure_from_learned_potential": {"cell_A": [[3.984, 7.969, 0.0], [-11.953, 7.969, 0.0], [0.0, 0.0, 31.453]], "symbols": ["Bi", "I", "Bi", "O", "O", "I", "Bi", "I", "Bi", "O", "O", "I", "Bi", "I", "Bi", "O", "O", "I", "Bi", "I", "Bi", "O", "O", "I", "Bi", "I", "Bi", "O", "O", "I", "Bi", "I", "Bi", "O", "O", "I", "Bi", "I", "Bi", "O", "O", "I", "Bi", "I", "Bi", "O", "O", "I", "Cu", "Cu", "Cu", "Cu", "Cu", "Cu", "Cu", "Cu", "Cu", "Cu", "Cu", "Cu", "Cu", "Cu", "Cu", "Cu", "Cu", "Cu", "Cu", "Cu", "Cu", "Cu", "Cu", "Cu", "Cu", "Cu", "Cu", "Cu", "Cu", "Cu", "Cu", "Cu", "Cu", "Cu", "Cu", "Cu", "Cu", "Cu", "Cu", "Cu", "Cu", "Cu", "Cu", "Cu", "Cu", "Cu", "Cu", "Cu", "Cu", "Cu", "Cu", "Cu", "Cu", "Cu", "Cu", "Cu", "Cu", "Cu", "Cu", "Cu", "Cu", "Cu", "Cu", "Cu", "Cu", "Cu", "Cu", "Cu", "Cu", "Cu", "Cu", "Cu", "Cu", "Cu", "Cu", "Cu", "Cu", "Cu", "Cu", "Cu", "Cu", "Cu", "Cu", "Cu", "Cu", "Cu", "Cu", "Cu", "Cu", "Cu", "Cu", "Cu", "Cu", "Cu", "Cu", "Cu", "Cu", "Cu", "Cu", "Cu", "Cu", "Cu", "Cu", "Cu", "Cu", "Cu", "Cu", "Cu", "Cu", "Cu", "Cu", "Cu"], "positions_A": [[-14.285, 18.614, 22.589], [-12.286, 20.599, 24.451], [-12.29, 20.605, 20.168], [-14.28, 20.607, 21.339], [-12.279, 18.61, 21.336], [-14.231, 18.6, 18.215], [-14.281, 22.6, 22.591], [-12.284, 24.585, 24.45], [-12.284, 24.583, 20.16], [-14.282, 24.581, 21.329], [-12.294, 22.593, 21.337], [-14.378, 22.564, 18.096], [-10.292, 14.629, 22.589], [-8.302, 16.615, 24.451], [-8.309, 16.622, 20.162], [-10.292, 16.622, 21.333], [-8.306, 14.635, 21.334], [-10.345, 14.636, 18.219], [-10.298, 18.613, 22.592], [-8.3, 20.601, 24.45], [-8.301, 20.603, 20.165], [-10.294, 20.601, 21.337], [-8.295, 18.608, 21.334], [-10.221, 18.636, 18.133], [-10.291, 22.599, 22.592], [-8.301, 24.584, 24.449], [-8.307, 24.589, 20.155], [-10.295, 24.584, 21.335], [-8.309, 22.596, 21.336], [-10.354, 22.584, 18.171], [-6.312, 10.643, 22.586], [-4.318, 12.629, 24.449], [-4.324, 12.636, 20.158], [-6.31, 12.635, 21.344], [-4.313, 10.634, 21.335], [-6.24, 10.638, 18.198], [-6.311, 14.63, 22.588], [-4.317, 16.616, 24.453], [-4.319, 16.616, 20.159], [-6.308, 16.62, 21.327], [-4.323, 14.632, 21.332], [-6.399, 14.616, 18.16], [-6.308, 18.613, 22.589], [-4.316, 20.6, 24.448], [-4.317, 20.603, 20.154], [-6.309, 20.598, 21.341], [-4.314, 18.6, 21.331], [-6.205, 18.626, 18.105], [0.01, -0.007, 15.663], [-9.969, 11.941, 15.671], [-1.15, 2.263, 15.68], [0.857, 6.264, 15.683], [-2.279, 4.546, 15.692], [-0.284, 8.538, 15.633], [-3.405, 6.841, 15.679], [-6.541, 5.145, 15.68], [-1.432, 10.816, 15.682], [-4.555, 9.119, 15.647], [-7.672, 7.415, 15.692], [-5.694, 11.382, 15.678], [-8.84, 9.678, 15.689], [-6.825, 13.667, 15.674], [-9.799, 7.692, 14.476], [-7.828, 11.678, 14.486], [-10.975, 9.953, 14.467], [-8.962, 13.932, 14.486], [-0.147, 4.271, 14.492], [1.86, 8.251, 14.479], [-1.272, 6.533, 14.472], [-4.409, 4.841, 14.495], [-3.287, 2.568, 14.468], [-2.423, 8.826, 14.478], [-5.535, 7.124, 14.465], [-3.561, 11.12, 14.478], [-6.708, 9.391, 14.482], [-4.693, 13.374, 14.486], [-7.684, 7.4, 13.219], [-5.692, 11.384, 13.219], [-8.823, 9.676, 13.219], [-6.83, 13.661, 13.219], [-9.961, 11.953, 13.219], [-11.953, 7.969, 13.219], [0.854, 6.261, 13.219], [-2.277, 4.554, 13.219], [-1.138, 2.277, 13.219], [-0.285, 8.538, 13.219], [-3.415, 6.83, 13.219], [-1.423, 10.815, 13.219], [-4.554, 9.107, 13.219], [-6.546, 5.123, 13.219], [-5.55, 7.115, 11.947], [-3.558, 11.1, 11.947], [-6.688, 9.392, 11.947], [-4.696, 13.376, 11.947], [-7.827, 11.669, 11.947], [-9.819, 7.684, 11.947], [-8.965, 13.946, 11.947], [-0.142, 4.269, 11.947], [-10.957, 9.961, 11.947], [1.85, 8.254, 11.947], [-1.281, 6.546, 11.947], [-3.273, 2.561, 11.947], [-2.419, 8.823, 11.947], [-4.411, 4.838, 11.947], [-3.415, 6.83, 10.698], [-1.423, 10.815, 10.698], [-4.554, 9.107, 10.698], [-6.546, 5.123, 10.698], [-5.692, 11.384, 10.698], [-7.684, 7.4, 10.698], [-6.83, 13.661, 10.698], [1.992, 3.984, 10.698], [-8.823, 9.676, 10.698], [-11.953, 7.969, 10.698], [0.854, 6.261, 10.698], [-1.138, 2.277, 10.698], [-0.285, 8.538, 10.698], [-2.277, 4.554, 10.698], [-1.281, 6.546, 9.444], [-3.273, 2.561, 9.444], [-2.419, 8.823, 9.444], [-4.411, 4.838, 9.444], [-3.558, 11.1, 9.444], [-5.55, 7.115, 9.444], [-4.696, 13.376, 9.444], [-7.827, 11.669, 9.444], [-6.688, 9.392, 9.444], [-9.819, 7.684, 9.444], [-8.965, 13.946, 9.444], [-10.957, 9.961, 9.444], [1.85, 8.254, 9.444], [-0.142, 4.269, 9.444], [0.854, 6.261, 8.14], [-1.138, 2.277, 8.14], [-0.285, 8.538, 8.14], [-2.277, 4.554, 8.14], [-1.423, 10.815, 8.14], [-3.415, 6.83, 8.14], [-6.546, 5.123, 8.14], [-5.692, 11.384, 8.14], [-4.554, 9.107, 8.14], [-7.684, 7.4, 8.14], [-6.83, 13.661, 8.14], [-8.823, 9.676, 8.14], [-11.953, 7.969, 8.14], [-9.961, 11.953, 8.14], [2.988, 5.977, 7.0], [0.996, 1.992, 7.0], [1.85, 8.254, 7.0], [-0.142, 4.269, 7.0], [-3.273, 2.561, 7.0], [-1.281, 6.546, 7.0], [-4.411, 4.838, 7.0], [-3.558, 11.1, 7.0], [-2.419, 8.823, 7.0], [-5.55, 7.115, 7.0], [-4.696, 13.376, 7.0], [-6.688, 9.392, 7.0], [-9.819, 7.684, 7.0], [-7.827, 11.669, 7.0]]}, "structure_after_dft": {"cell_A": [[3.984, 7.969, 0.0], [-11.953, 7.969, 0.0], [0.0, 0.0, 31.453]], "symbols": ["Bi", "I", "Bi", "O", "O", "I", "Bi", "I", "Bi", "O", "O", "I", "Bi", "I", "Bi", "O", "O", "I", "Bi", "I", "Bi", "O", "O", "I", "Bi", "I", "Bi", "O", "O", "I", "Bi", "I", "Bi", "O", "O", "I", "Bi", "I", "Bi", "O", "O", "I", "Bi", "I", "Bi", "O", "O", "I", "Cu", "Cu", "Cu", "Cu", "Cu", "Cu", "Cu", "Cu", "Cu", "Cu", "Cu", "Cu", "Cu", "Cu", "Cu", "Cu", "Cu", "Cu", "Cu", "Cu", "Cu", "Cu", "Cu", "Cu", "Cu", "Cu", "Cu", "Cu", "Cu", "Cu", "Cu", "Cu", "Cu", "Cu", "Cu", "Cu", "Cu", "Cu", "Cu", "Cu", "Cu", "Cu", "Cu", "Cu", "Cu", "Cu", "Cu", "Cu", "Cu", "Cu", "Cu", "Cu", "Cu", "Cu", "Cu", "Cu", "Cu", "Cu", "Cu", "Cu", "Cu", "Cu", "Cu", "Cu", "Cu", "Cu", "Cu", "Cu", "Cu", "Cu", "Cu", "Cu", "Cu", "Cu", "Cu", "Cu", "Cu", "Cu", "Cu", "Cu", "Cu", "Cu", "Cu", "Cu", "Cu", "Cu", "Cu", "Cu", "Cu", "Cu", "Cu", "Cu", "Cu", "Cu", "Cu", "Cu", "Cu", "Cu", "Cu", "Cu", "Cu", "Cu", "Cu", "Cu", "Cu", "Cu", "Cu", "Cu", "Cu", "Cu", "Cu", "Cu"], "positions_A": [[-14.288, 18.613, 22.521], [-12.29, 20.602, 24.354], [-12.291, 20.606, 20.101], [-14.283, 20.608, 21.282], [-12.282, 18.616, 21.286], [-14.218, 18.604, 18.181], [-14.283, 22.594, 22.523], [-12.29, 24.585, 24.348], [-12.28, 24.58, 20.095], [-14.283, 24.58, 21.273], [-12.296, 22.591, 21.288], [-14.378, 22.574, 18.073], [-10.29, 14.623, 22.517], [-8.304, 16.617, 24.348], [-8.311, 16.626, 20.095], [-10.292, 16.624, 21.281], [-8.311, 14.634, 21.276], [-10.359, 14.629, 18.182], [-10.3, 18.613, 22.525], [-8.303, 20.601, 24.352], [-8.299, 20.6, 20.096], [-10.294, 20.601, 21.28], [-8.295, 18.611, 21.285], [-10.219, 18.624, 18.113], [-10.289, 22.592, 22.525], [-8.304, 24.586, 24.347], [-8.306, 24.59, 20.094], [-10.297, 24.584, 21.284], [-8.309, 22.592, 21.283], [-10.362, 22.596, 18.148], [-6.312, 10.642, 22.514], [-4.323, 12.632, 24.349], [-4.324, 12.639, 20.084], [-6.313, 12.635, 21.284], [-4.313, 10.637, 21.279], [-6.228, 10.645, 18.164], [-6.315, 14.625, 22.515], [-4.321, 16.616, 24.35], [-4.317, 16.615, 20.093], [-6.31, 16.621, 21.268], [-4.328, 14.632, 21.28], [-6.4, 14.615, 18.139], [-6.308, 18.61, 22.519], [-4.32, 20.601, 24.347], [-4.316, 20.6, 20.079], [-6.307, 20.596, 21.283], [-4.312, 18.601, 21.276], [-6.207, 18.62, 18.083], [0.001, -0.0, 15.641], [-9.964, 11.943, 15.67], [-1.148, 2.265, 15.675], [0.855, 6.264, 15.673], [-2.28, 4.544, 15.664], [-0.287, 8.538, 15.629], [-3.408, 6.834, 15.676], [-6.543, 5.14, 15.671], [-1.429, 10.814, 15.674], [-4.555, 9.106, 15.633], [-7.676, 7.412, 15.673], [-5.693, 11.378, 15.67], [-8.834, 9.672, 15.664], [-6.832, 13.669, 15.67], [-9.805, 7.689, 14.493], [-7.828, 11.678, 14.5], [-10.973, 9.956, 14.487], [-8.965, 13.932, 14.496], [-0.142, 4.272, 14.507], [1.854, 8.253, 14.492], [-1.274, 6.537, 14.49], [-4.413, 4.836, 14.51], [-3.286, 2.562, 14.487], [-2.422, 8.823, 14.492], [-5.536, 7.119, 14.485], [-3.562, 11.113, 14.498], [-6.702, 9.39, 14.492], [-4.696, 13.371, 14.504], [-7.684, 7.4, 13.228], [-5.692, 11.384, 13.228], [-8.823, 9.676, 13.228], [-6.83, 13.661, 13.228], [-9.961, 11.953, 13.228], [-11.953, 7.969, 13.228], [0.854, 6.261, 13.228], [-2.277, 4.554, 13.228], [-1.138, 2.277, 13.228], [-0.285, 8.538, 13.228], [-3.415, 6.83, 13.228], [-1.423, 10.815, 13.228], [-4.554, 9.107, 13.228], [-6.546, 5.123, 13.228], [-5.55, 7.115, 11.971], [-3.558, 11.1, 11.971], [-6.688, 9.392, 11.971], [-4.696, 13.376, 11.971], [-7.827, 11.669, 11.971], [-9.819, 7.684, 11.971], [-8.965, 13.946, 11.971], [-0.142, 4.269, 11.971], [-10.957, 9.961, 11.971], [1.85, 8.254, 11.971], [-1.281, 6.546, 11.971], [-3.273, 2.561, 11.971], [-2.419, 8.823, 11.971], [-4.411, 4.838, 11.971], [-3.415, 6.83, 10.726], [-1.423, 10.815, 10.726], [-4.554, 9.107, 10.726], [-6.546, 5.123, 10.726], [-5.692, 11.384, 10.726], [-7.684, 7.4, 10.726], [-6.83, 13.661, 10.726], [1.992, 3.984, 10.726], [-8.823, 9.676, 10.726], [-11.953, 7.969, 10.726], [0.854, 6.261, 10.726], [-1.138, 2.277, 10.726], [-0.285, 8.538, 10.726], [-2.277, 4.554, 10.726], [-1.281, 6.546, 9.481], [-3.273, 2.561, 9.481], [-2.419, 8.823, 9.481], [-4.411, 4.838, 9.481], [-3.558, 11.1, 9.481], [-5.55, 7.115, 9.481], [-4.696, 13.376, 9.481], [-7.827, 11.669, 9.481], [-6.688, 9.392, 9.481], [-9.819, 7.684, 9.481], [-8.965, 13.946, 9.481], [-10.957, 9.961, 9.481], [1.85, 8.254, 9.481], [-0.142, 4.269, 9.481], [0.854, 6.261, 8.186], [-1.138, 2.277, 8.186], [-0.285, 8.538, 8.186], [-2.277, 4.554, 8.186], [-1.423, 10.815, 8.186], [-3.415, 6.83, 8.186], [-6.546, 5.123, 8.186], [-5.692, 11.384, 8.186], [-4.554, 9.107, 8.186], [-7.684, 7.4, 8.186], [-6.83, 13.661, 8.186], [-8.823, 9.676, 8.186], [-11.953, 7.969, 8.186], [-9.961, 11.953, 8.186], [2.988, 5.977, 7.054], [0.996, 1.992, 7.054], [1.85, 8.254, 7.054], [-0.142, 4.269, 7.054], [-3.273, 2.561, 7.054], [-1.281, 6.546, 7.054], [-4.411, 4.838, 7.054], [-3.558, 11.1, 7.054], [-2.419, 8.823, 7.054], [-5.55, 7.115, 7.054], [-4.696, 13.376, 7.054], [-6.688, 9.392, 7.054], [-9.819, 7.684, 7.054], [-7.827, 11.669, 7.054]]}}], "notes_on_the_results": {"notes": ["in the slab's own method the sheet's conduction edge lies at −0.57 eV from the Fermi level, so with 0.1 eV of smearing electrons enter that band and hold the Fermi level there; the electron barrier uses HSE06's edge with its spin–orbit shift, which lies at −0.16 eV from that one", "a negative electron barrier means that there is none, and its size is overstated, by up to 0.16 eV, since in the slab's own method, which has no spin–orbit coupling, that band begins to fill so much later", "some of the sheet's atoms lie about a bond's length from the contact's, so mixed states may lie in its gap"]}, "run_times": ["starting structure from the learned potential PET-MAD, 2 runs (146 to 160 atoms): 84 to 86 s each on 16 vCPUs (AMD EPYC).", "r²SCAN+rVV10 relaxation in our DFT code, 2 runs (146 to 160 atoms): 842 to 1,268 s each on 60 vCPUs (AMD EPYC, Intel Xeon).", "r²SCAN+rVV10 single point in our DFT code, 2 runs (146 to 160 atoms): 579 to 610 s each on 60 vCPUs (AMD EPYC, Intel Xeon).", "r²SCAN+rVV10 single points on the whole and its two parts in our DFT code, 2 runs (146 to 160 atoms): 820 to 1,685 s each on 60 vCPUs (AMD EPYC, Intel Xeon).", "single point in r²SCAN+rVV10, in our DFT code, 2 runs (98 to 112 atoms): 141 to 156 s each on 16 vCPUs (AMD EPYC).", "HSE06 run on the free sheet of BiOI for its spin–orbit shifts, without the coupling, started from r²SCAN, in our DFT code (6 atoms): 30 s on 16 vCPUs (Intel Xeon).", "HSE06 run on the free sheet of BiOI for its spin–orbit shifts, with the coupling, started from r²SCAN, in our DFT code (6 atoms): 369 s on 16 vCPUs (Intel Xeon)."]}